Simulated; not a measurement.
{"formula": "Sc2Hf2Zr", "space_group": "R-3m", "property": "Bader charges", "method": {"name": "r²SCAN, with Bader's analysis of the density", "program": "our DFT code", "known_error": "In our tests on over 100 crystals, our DFT code's and VASP's mean charges of an element differed by 0.01 e in the median, and by about 0.3 e at most, in perchlorates, where our DFT code's match a calculation with all the electrons."}, "notes": ["A Bader charge is not an oxidation state: in a salt it's usually smaller, and in an alloy it also counts how the atoms share the space.", "Our own script averages the atoms' charges, and gives any maximum of the density on a bond between two like atoms of a non-metal or metalloid to those atoms.", "The values leave out spin–orbit coupling."], "caution": "Some of these results are doubtful; see the notes after them.", "structure": {"cell": {"a": 3.197, "c": 39.69}, "sites": [["Sc", "6c", 0, 0, 0.4006], ["Hf", "6c", 0, 0, 0.1978], ["Zr", "3a", 0, 0, 0]], "relaxed_in": "r²SCAN", "starting_structure": "a calculated one from the Alexandria database"}, "values": {"mean_charges_e": null}, "ground_state": {"method": "r²SCAN", "program": "our DFT code", "energy_above_hull_meV_per_atom": 96, "magnetic_order": "antiferromagnetic"}, "notes_on_the_results": {"notes": ["A run for this analysis departs from the ground state's: a moment differs by 0.18 μB. So one of the two isn't converged, or they are in different states. For that reason its figures, which follow, don't count as the crystal's values.", "Bader charges, in e, as each element's mean: Sc +0.92, Hf −0.46 and Zr −0.93.", "The atoms' regions have mean volumes, in Å³, of: Sc 16.1, Hf 26.8 and Zr 31.4.", "The remaining notes are on the crystal's structure and ground state.", "DFT often gives a metal weak moments that the real one lacks, so this one's may not be real."]}, "run_times": {"this_property": ["Our DFT code, r²SCAN single point with Bader charges (5 atoms, 675 k-points, spin-polarised): 16 min on 4 vCPUs (Intel Xeon)."]}}